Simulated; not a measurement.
{"formula": "HgZn3Se4", "space_group": "Pmn2_1", "property": "point defect", "of": {"defect": "Li on Hg's site"}, "method": {"name": "r²SCAN+rVV10 supercell at one k-point, searched from several starting structures in PBEsol, corrected for its size, and set against HSE06's band edges", "program": "VASP 6.6.1, with our DFT code for the band edges and the permittivity, and pydefect 0.10.1 for the correction", "known_error": "Twenty-four acceptors' levels were 0.26 eV from measured ones on average, and mostly too deep; formation energies were 0.5 eV off for Schottky and Frenkel pairs, nearly all in halides, and a like calculation of neutral oxygen vacancies was 0.8 eV off."}, "notes": ["Charges from +1 to −1 were calculated, in a supercell of 48 atoms whose images lie 9.7 Å apart. There, at one mean-value k-point, away from Γ, VASP relaxed eight defect structures with PBEsol, and then, with r²SCAN+rVV10, the best at each charge that the defect held. A relaxation stops, often at its first step in the second functional, once it is predicted to gain under 4 meV more in the first or 8 meV in the second, and that gain is counted. One that runs out of steps may have up to 50 meV left. The size correction (after Kumagai and Oba) uses a static permittivity of 10.9 to 11.7 by axis.", "Only the nearest neighbours are listed, so longer bonds may be left out.", "The remaining notes are on the crystal's structure and ground state.", "Without spin–orbit coupling, a narrow gap in r²SCAN+rVV10 of a compound of Sb, Te, Hg or Tl can be too wide as well as too narrow."], "structure": {"cell": {"a": 8.127, "b": 7.031, "c": 6.69}, "sites": [["Hg", "2a", 0, 0.1651, 0], ["Zn", "2a", 0, 0.8261, 0.4948], ["Zn", "4b", 0.2495, 0.3357, 0.4927], ["Se", "2a", 0, 0.161, 0.3953], ["Se", "2a", 0, 0.8109, 0.86], ["Se", "4b", 0.2364, 0.6579, 0.3583]], "relaxed_in": "r²SCAN+rVV10", "starting_structure": "a calculated one from the Alexandria database"}, "values": {"host_band_gap_eV": 1.69, "stable_charges": [0, -1], "transition_levels": [{"charges": "0/-1", "above_valence_band_eV": 0.06, "below_conduction_band_eV": 1.63, "kind": "shallow acceptor"}], "formation_energy_with_fermi_level_at_valence_band_top_eV": {"0": 0.8, "-1": 0.86}, "formation_energy_with_fermi_level_in_mid_gap_eV": 0.02, "growth_for_these_energies": {"favours_the_defect": "most", "chemical_potentials_from_elements_at_0_K_eV": {"Li": -2.13, "Hg": -0.51}, "in_equilibrium_with": ["the phases into which the crystal would decompose, in its place", "elemental Se", "solid HgSe from the Materials Project", "solid Li₂Se from the Materials Project"]}}, "ground_state": {"method": "r²SCAN+rVV10", "program": "our DFT code", "energy_above_hull_meV_per_atom": 15, "magnetic_order": "none"}, "notes_on_the_results": {"notes": ["Aligned by the mean electrostatic potential, HSE06's valence-band top lies 0.30 eV below r²SCAN+rVV10's, and its conduction-band bottom 0.28 eV above r²SCAN+rVV10's, whose gap is 1.12 eV with the supercell's settings. These values leave out spin–orbit coupling, which narrows the ground state's gap by 0.10 eV. Unless it is said below, a deep level stays put while those edges move, so its depth changes by that edge's shift.", "The level (0/−1) is shallow: no deeper state of its hole was found by a search that began in PBEsol, and a hydrogen-like model with a calculated band mass of 0.57 free-electron masses binds it by roughly 0.062 eV.", "At a charge of −1, it has 4 Se at 2.54 Å, where Hg had 4 Se at 2.65 Å.", "These energies put the crystal 15 meV per atom above its competing phases of other formulas, which is within the functional's error, so it is taken as level with them, which narrows the chemical potentials' range or fixes them.", "With the Fermi level less than 0.83 eV below the conduction-band bottom its energy is below zero, so it would form until it had pushed the Fermi level back."]}, "run_times": {"this_property": ["Our DFT code, r²SCAN single point, 2 runs (16 atoms): 26 s (36 k-points) and 62 s (96 k-points) on 4 vCPUs (Intel Xeon).", "Our DFT code, r²SCAN single point with band energies (16 atoms, 36 k-points, bands at 72 k-points): 19 s on 16 vCPUs (AMD EPYC).", "Our DFT code, r²SCAN single point with band energies, 2 runs (16 atoms): 12 s (36 k-points, bands at 5 k-points) and 51 s (54 k-points, bands at 4 k-points) on 4 vCPUs.", "Our DFT code, HSE06 single point (16 atoms, 54 k-points): 4.9 min on 16 vCPUs (AMD EPYC).", "Our DFT code, r²SCAN DFPT Γ-point phonons, permittivity and Born charges with their ground state (16 atoms, 72 k-points, 150-point k-mesh for the density and further k-points of its own for the field's response): 16 min on 4 vCPUs (Intel Xeon 6975P-C).", "pydefect, finite-size charge corrections, 7 runs: 2 to 3 s each on 4 vCPUs (AMD EPYC), summing to 18 s.", "Its runs, timed or not, include those on the perfect crystal, and any on an element, but not those behind its hull of competing phases."]}}